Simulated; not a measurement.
{"formula": "Ca2RhIrSb2", "space_group": "Ibam", "property": "Mössbauer parameters", "of": {"nucleus": "193Ir"}, "method": {"name": "r²SCAN", "program": "dft", "known_error": "These runs use the DFT code's usual PAW data, as the ground state did."}, "notes": ["The hyperfine field rests on the calculated magnetic order, leaves out its orbital and dipolar parts, which can be as large, and isn't given as a value. It has hardly been tested at this nucleus, and may be several times off.", "Spin–orbit coupling is left out, which can move the gradients at and beside Ir and Sb. In our tests it moved some heavy elements' by next to nothing, and Bi's in Bi₂Se₃ by over half.", "The gradients are those of the magnetic state, whose order, uneven filling of the orbitals or slight distortion can give a site a gradient or an asymmetry that the structure's symmetry forbids."], "caution": "The crystal's structure or ground state is in some doubt; see the notes after the results.", "values": {"sites": {"Ir": {"isomer_shift_mm_per_s": -1.01, "quadrupole_splitting_mm_per_s": -1.69, "Vzz_1e21_V_per_m2": -10.7, "asymmetry": 0.36, "Vzz_axis": "along b", "contact_hyperfine_field_T": null}}}, "structure": {"cell": {"a": 6.144, "b": 14.361, "c": 6.172}, "sites": [["Ca", "8j", 0.247, 0.3444, 0], ["Rh", "4a", 0, 0, 0.25], ["Ir", "4b", 0.5, 0, 0.25], ["Sb", "8j", 0.2474, 0.1099, 0]], "relaxed_in": "r²SCAN", "starting_structure": "a calculated one from the Alexandria database"}, "ground_state": {"method": "r²SCAN", "program": "dft", "energy_above_hull_meV_per_atom": 88, "magnetic_order": "antiferromagnetic", "kind_of_order_is_decided_in_this_method": false}, "notes_on_the_results": {"notes": ["The parameters are for atoms at rest. Velocities are for the γ ray of 73 keV. The splitting has the sign of eQVzz, for the ground level's tabulated quadrupole moment Q of +751 mb (Stone, IAEA, INDC(NDS)-0833, 2021).", "At Ir the calculation gives a contact hyperfine field of zero.", "By Löwdin's projections in the DFT code, Ir's d orbitals hold 8.18 electrons, and dxy + dx²−y² − (dxz + dyz)/2 − dz² is −0.10, with z along the axis of Vzz. These counts move charge from anions to cations, so they compare only between sites with like neighbours, and to about 0.03 electron. A positive imbalance makes Vzz more positive, but uneven p orbitals, which aren't counted, often outweigh it.", "The isomer shift is against Ir metal, from the density at the nucleus by a straight line that is fitted to the measured shifts of 7 sites. So few sites make the known error itself unsure, and five of them are complex ions, which we calculated in salts of our own choice.", "The remaining notes are on the crystal's structure and ground state.", "The magnetic order is undecided, since the lowest states are too close to rank with confidence. DFT often gives a metal weak moments that the real one lacks, so this one's may not be real."]}, "run_times": {"this_property": ["r²SCAN single point with electric field gradients (24 atoms, 432 k-points, spin-polarised): 11 min on 16 vCPUs (Intel Xeon).", "r²SCAN single point with electric field gradients on a coarser k-mesh as a check (24 atoms, 192 k-points, spin-polarised): 4.6 min on 16 vCPUs (Intel Xeon).", "r²SCAN single point (24 atoms, 240 k-points, spin-polarised): 2.7 min on 16 vCPUs (AMD EPYC).", "Together these used 4.8 vCPU-hours."]}}